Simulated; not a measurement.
{"series": "The residual resistivity of amorphous Ta–Si–C with about 40 at.% C", "what_changes": "the share of Si, in place of Ta", "about": "These values are gathered from the members' own records, and the series may have further members that aren't given here. A pair of members is compared in the methods that have both. The methods disagree on it if two put it in opposite orders, each by more than any stated margin, and it's otherwise too close to tell if one is within that margin. Signs are counted likewise. A percentage is null where the mean size is within the margin. Agreement between methods doesn't show that they're right.", "quantities": [{"quantity": "the residual resistivity, in µΩ·cm", "methods_and_checks": ["The Kubo–Greenwood formula on plane-wave DFT in VASP, with our own extrapolation from an added scattering rate η to none, in three glasses of about 140 atoms that a learned potential quenched, with their atoms at rest after relaxations by a learned potential and then PBEsol. The cells' scatter leaves a value unsure by several per cent or more, in all the methods alike, so close members' order is unsure. We haven't tested the size of the glass's cell, or the speed of its quench. This method missed its lab check on glasses. r²SCAN (or PBEsol, for one with moments) was off by a factor of 1.5 on average, where our limit for passing is 1.35, against the measured resistivities of 14 amorphous alloys of transition metals with Si, Al or N. It was too low for 12 of them, and sevenfold too low for the richest in Si. It also put two of Ti with Si in the wrong order, among three pairs that differ only in composition. All were of two elements, only one had N, and none had Cu, Ru, Rh, Ir, B, C, O or two transition metals."], "members": [{"member": "12.1 at.% Si", "note": "Up to 19 of a cell's light atoms ended within 1.6 Å of another, and so are bonded to each other.", "r²SCAN": 215.0, "PBEsol": 204.0, "LDA": 204.0}, {"member": "24.3 at.% Si", "note": "In our lab check, glasses with 65% of Si or more came out too low, by up to sevenfold. Up to 32 of a cell's light atoms ended within 1.6 Å of another, and so are bonded to each other.", "r²SCAN": 236.0, "PBEsol": 222.0, "LDA": 221.0}], "agreement": {"margin": 10.0, "all methods": {"on_each_member's_sign": {"agree": 2, "disagree": 0}, "on_each_pair's_order": {"agree": 1, "disagree": 0}}, "PBEsol against r²SCAN": {"on_each_member's_sign": {"agree": 2, "disagree": 0}, "on_each_pair's_order": {"agree": 1, "disagree": 0}, "mean_difference": -12.5, "mean_absolute_difference_as_percent_of_the_mean_size": 5.5, "mean_absolute_difference_in_changes_between_members_as_percent_of_their_mean_size": 14.3}, "LDA against r²SCAN": {"on_each_member's_sign": {"agree": 2, "disagree": 0}, "on_each_pair's_order": {"agree": 1, "disagree": 0}, "mean_difference": -13.0, "mean_absolute_difference_as_percent_of_the_mean_size": 5.8, "mean_absolute_difference_in_changes_between_members_as_percent_of_their_mean_size": 19.0}}}]}